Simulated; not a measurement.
{"material": "amorphous Ba₀.₈Ge₀.₂O₁.₂ on GaSb", "family": "amorphous insulators on silicon, germanium and other cubic channels", "design": {"channel": "GaSb", "host": "Ba", "guest": "Ge", "share": 0.2, "nitrogen": 0}, "what": "one periodic stack of amorphous Ba₀.₈Ge₀.₂O₁.₂ and GaSb(001), with two interfaces", "formula": "Ba52Ga48Ge13O90Sb40", "method": "A stack is periodic, with two abrupt interfaces on GaSb(001), and has no native oxide, interlayer, hydrogen or fixed charge. Both of the channel's faces end in Ga. The insulator has just enough extra anions to take the electrons of the faces' cut bonds. The insulator was melted and quenched between the faces by the learned potential PET-MAD, with every mass set to 25 u, under restraints that keep the channel whole, its back bonds free of anions, the anions apart and the film unpolarised. Then r²SCAN relaxed it for up to about eight steps at one k-point, with the channel's inner planes held, and lined up the two sides by the potentials at their atoms. The insulator's edges are medians over 6 cells of the glass alone, which PET-MAD quenched and r²SCAN relaxed. They are from PBE0 with 1/ε∞ of exact exchange, in one snapshot of PET-MAD's zero-point and 300 K vibrations. The channel's edges are HSE06's at r²SCAN's lattice, with the valence edge raised as spin–orbit coupling raises r²SCAN's. The code is our DFT code, but for the channel's lattice and spin–orbit shift and the glass's ε∞, which are VASP's.", "check_against_measurements": {"summary": "This method failed its check, against internal photoemission from one group on 12 channels and photoemission from seven groups on silicon. Between channels, a change in the insulator's conduction edge over the channel's valence edge was 0.68 eV off (root mean square), where 0.5 was allowed and predicting no change gives 0.70. A change of insulator was 0.69 eV off for electrons, against 0.64, and 0.87 for holes, against 0.92. Without silica, both were about twice as far off as predicting no change. Against internal photoemission, the conduction edges of insulators other than silica lay 0.5 eV too low on silicon, on average, and 0.5 eV too high on germanium. Barriers for holes were 0.7 eV too high on average, and Al₂O₃'s and HfO₂'s on silicon 0.9 to 2.3 eV too high. Nine of the alloy channels weren't compared, SiGe among them. The channel's gap, which the barrier for electrons subtracts, is unchecked, as are the density, the permittivity and the bonds.", "properties": {}}, "caveats": ["The potential feels no long-range field, and it sets where the ions near the interface end up, and so the interface's dipole. Melting eight pairs again in r²SCAN moved their mean barriers by up to 0.7 eV, and the standard errors leave that out.", "A stack has a gap if r²SCAN gives it over 0.3 eV at its one k-point. The others are averaged in, and the mean is unsound if they are the majority.", "By our own rule, a cell is partly crystallised if its cations' strongest Bragg peak is over half a perfect crystal's. Glassy ones have 0.15 to 0.4 of it, and some lie between.", "The hybrid's gaps of these glasses can miss those of real films by about 2 eV either way. Silica's is 9.9 eV against a measured 8.9 (Afanas'ev and Stesmans, 2000)."], "this_stack": {"electron_barrier_ev": 1.789, "hole_barrier_ev": 2.367, "r2scan_gap_at_one_k_point_ev": 1.121}, "mean_of_all_stacks": {"electron_barrier_ev": 1.635, "hole_barrier_ev": 2.52, "percent_with_a_gap": 90.0}, "partly_crystallised": false, "strongest_bragg_peak_of_the_cations": 0.213, "mean_atom_of_the_channel_faces": {"bonds_to_insulator_anions": 1.938, "bonds_to_insulator_cations": 0.0, "bonds_along_the_face": 0.0, "share_with_under_four_bonds": 0.062}, "largest_force_left_ev_angstrom": 0.213, "quench_ps": 13.8, "structure_from_learned_potential": {"lattice_angstrom": [[12.272, 0.0, 0.0], [0.0, 12.272, 0.0], [0.0, 0.0, 39.351]], "sites_fractional": [["Ga", 0.0222, 0.028, 0.3941], ["Ga", 0.2037, 0.2115, 0.3776], ["Ga", 0.9711, 0.4865, 0.394], ["Ga", 0.2664, 0.7809, 0.3944], ["Ga", 0.4784, 0.976, 0.3931], ["Ga", 0.7811, 0.2694, 0.3912], ["Ga", 0.5307, 0.5235, 0.3913], ["Ga", 0.7209, 0.7286, 0.3907], ["Sb", 0.1181, 0.3867, 0.3523], ["Sb", 0.3793, 0.1235, 0.3523], ["Sb", 0.1249, 0.8801, 0.3526], ["Sb", 0.3736, 0.6285, 0.3557], ["Sb", 0.6304, 0.3752, 0.3525], ["Sb", 0.8782, 0.1236, 0.3525], ["Sb", 0.6189, 0.8744, 0.3516], ["Sb", 0.871, 0.6258, 0.3516], ["Ga", 0.9991, 0.2507, 0.3125], ["Ga", 0.2506, 0.0003, 0.3119], ["Ga", 0.0001, 0.7514, 0.3129], ["Ga", 0.2544, 0.5042, 0.3134], ["Ga", 0.5028, 0.254, 0.3127], ["Ga", 0.7493, 0.9992, 0.3132], ["Ga", 0.4964, 0.7481, 0.3128], ["Ga", 0.7491, 0.4994, 0.3118], ["Sb", 0.125, 0.125, 0.2729], ["Sb", 0.375, 0.375, 0.2729], ["Sb", 0.125, 0.625, 0.2729], ["Sb", 0.375, 0.875, 0.2729], ["Sb", 0.625, 0.125, 0.2729], ["Sb", 0.875, 0.375, 0.2729], ["Sb", 0.625, 0.625, 0.2729], ["Sb", 0.875, 0.875, 0.2729], ["Ga", 0.0, 0.0, 0.2339], ["Ga", 0.25, 0.25, 0.2339], ["Ga", 0.0, 0.5, 0.2339], ["Ga", 0.25, 0.75, 0.2339], ["Ga", 0.5, 0.0, 0.2339], ["Ga", 0.75, 0.25, 0.2339], ["Ga", 0.5, 0.5, 0.2339], ["Ga", 0.75, 0.75, 0.2339], ["Sb", 0.125, 0.375, 0.1949], ["Sb", 0.375, 0.125, 0.1949], ["Sb", 0.125, 0.875, 0.1949], ["Sb", 0.375, 0.625, 0.1949], ["Sb", 0.625, 0.375, 0.1949], ["Sb", 0.875, 0.125, 0.1949], ["Sb", 0.625, 0.875, 0.1949], ["Sb", 0.875, 0.625, 0.1949], ["Ga", 0.0, 0.25, 0.1559], ["Ga", 0.25, 0.0, 0.1559], ["Ga", 0.0, 0.75, 0.1559], ["Ga", 0.25, 0.5, 0.1559], ["Ga", 0.5, 0.25, 0.1559], ["Ga", 0.75, 0.0, 0.1559], ["Ga", 0.5, 0.75, 0.1559], ["Ga", 0.75, 0.5, 0.1559], ["Sb", 0.125, 0.125, 0.1169], ["Sb", 0.375, 0.375, 0.1169], ["Sb", 0.125, 0.625, 0.1169], ["Sb", 0.375, 0.875, 0.1169], ["Sb", 0.625, 0.125, 0.1169], ["Sb", 0.875, 0.375, 0.1169], ["Sb", 0.625, 0.625, 0.1169], ["Sb", 0.875, 0.875, 0.1169], ["Ga", 0.9963, 0.0022, 0.0761], ["Ga", 0.249, 0.2513, 0.0786], ["Ga", 0.9969, 0.5017, 0.0779], ["Ga", 0.249, 0.7575, 0.0771], ["Ga", 0.5014, 0.0027, 0.0753], ["Ga", 0.7449, 0.2555, 0.076], ["Ga", 0.5, 0.503, 0.0785], ["Ga", 0.7559, 0.7494, 0.0774], ["Sb", 0.126, 0.3794, 0.0409], ["Sb", 0.375, 0.1441, 0.036], ["Sb", 0.1257, 0.8801, 0.0358], ["Sb", 0.3939, 0.6445, 0.0405], ["Sb", 0.6163, 0.3873, 0.0353], ["Sb", 0.8712, 0.1316, 0.0361], ["Sb", 0.6423, 0.8783, 0.0373], ["Sb", 0.8862, 0.631, 0.0354], ["Ga", 0.0191, 0.2439, 0.0005], ["Ga", 0.2222, 0.0479, 0.9993], ["Ga", 0.0514, 0.7089, 0.9959], ["Ga", 0.2612, 0.5125, 0.0102], ["Ga", 0.4428, 0.3128, 0.9941], ["Ga", 0.7753, 0.983, 0.9936], ["Ga", 0.5476, 0.7389, 0.9962], ["Ga", 0.7304, 0.5382, 0.9991], ["Ba", 0.3615, 0.3611, 0.8491], ["Ba", 0.6725, 0.6007, 0.7151], ["O", 0.3303, 0.9097, 0.5152], ["O", 0.4829, 0.9184, 0.8089], ["O", 0.6315, 0.6276, 0.9758], ["O", 0.5367, 0.1744, 0.676], ["O", 0.1849, 0.2754, 0.8137], ["Ba", 0.0595, 0.6162, 0.7125], ["Ba", 0.253, 0.9733, 0.461], ["O", 0.1929, 0.757, 0.4343], ["Ba", 0.8258, 0.9512, 0.5808], ["Ba", 0.5896, 0.9136, 0.7264], ["O", 0.373, 0.8785, 0.4088], ["O", 0.2067, 0.3458, 0.8937], ["Ba", 0.9007, 0.2835, 0.5977], ["O", 0.6189, 0.3779, 0.8793], ["Ba", 0.0346, 0.3381, 0.8622], ["Ba", 0.558, 0.3601, 0.5424], ["O", 0.7863, 0.4578, 0.9619], ["O", 0.3186, 0.0506, 0.6038], ["O", 0.8362, 0.729, 0.5749], ["O", 0.7724, 0.3432, 0.6456], ["Ba", 0.8063, 0.5672, 0.6258], ["O", 0.2775, 0.7052, 0.8346], ["Ba", 0.5734, 0.3072, 0.6283], ["O", 0.8447, 0.2973, 0.5077], ["Ba", 0.9925, 0.1637, 0.4723], ["Ba", 0.7371, 0.9871, 0.4602], ["O", 0.1333, 0.9401, 0.6733], ["Ba", 0.906, 0.9885, 0.8593], ["O", 0.6506, 0.4648, 0.7694], ["O", 0.8049, 0.2072, 0.7334], ["O", 0.4293, 0.4722, 0.6448], ["Ba", 0.5305, 0.7782, 0.4517], ["Ba", 0.8813, 0.3849, 0.7013], ["O", 0.8825, 0.3719, 0.4052], ["Ge", 0.7606, 0.1913, 0.5236], ["O", 0.859, 0.8395, 0.9114], ["O", 0.8084, 0.422, 0.8357], ["O", 0.5156, 0.2731, 0.9553], ["O", 0.2991, 0.1439, 0.7297], ["Ba", 0.0968, 0.6958, 0.7978], ["O", 0.839, 0.0709, 0.5185], ["O", 0.9592, 0.3005, 0.9592], ["O", 0.0212, 0.5207, 0.8318], ["Ge", 0.187, 0.1427, 0.8312], ["Ba", 0.3652, 0.651, 0.6945], ["O", 0.1949, 0.0413, 0.7995], ["Ba", 0.5339, 0.2291, 0.4465], ["O", 0.991, 0.795, 0.7439], ["O", 0.7968, 0.9782, 0.733], ["O", 0.2982, 0.2425, 0.6449], ["Ge", 0.7459, 0.4367, 0.8772], ["O", 0.9024, 0.9186, 0.9792], ["O", 0.7685, 0.799, 0.4284], ["Ba", 0.6611, 0.7199, 0.5465], ["Ba", 0.1731, 0.1495, 0.9209], ["O", 0.917, 0.412, 0.7729], ["O", 0.5931, 0.6334, 0.6512], ["O", 0.0016, 0.0883, 0.7293], ["Ba", 0.3626, 0.0459, 0.6738], ["Ba", 0.0755, 0.125, 0.6599], ["O", 0.6238, 0.627, 0.4083], ["O", 0.4152, 0.6188, 0.4777], ["O", 0.5871, 0.5077, 0.59], ["Ba", 0.7399, 0.1141, 0.674], ["O", 0.9993, 0.5513, 0.4345], ["O", 0.4866, 0.3003, 0.7763], ["O", 0.3959, 0.2577, 0.5748], ["O", 0.8649, 0.607, 0.6872], ["Ge", 0.8726, 0.0889, 0.7494], ["O", 0.4837, 0.4487, 0.4299], ["O", 0.862, 0.0844, 0.794], ["Ba", 0.7959, 0.4344, 0.4625], ["O", 0.6316, 0.9033, 0.5769], ["O", 0.8532, 0.6302, 0.8018], ["Ba", 0.7292, 0.2807, 0.7888], ["Ba", 0.1955, 0.9025, 0.8633], ["Ba", 0.2867, 0.7993, 0.9627], ["O", 0.1688, 0.6127, 0.9868], ["Ba", 0.0247, 0.6329, 0.5612], ["O", 0.5317, 0.0224, 0.4335], ["Ge", 0.4811, 0.4933, 0.4736], ["O", 0.997, 0.5055, 0.9217], ["O", 0.1845, 0.6314, 0.6638], ["Ba", 0.2086, 0.5119, 0.9267], ["Ge", 0.5026, 0.5708, 0.6213], ["O", 0.0795, 0.3575, 0.693], ["O", 0.0401, 0.7621, 0.9514], ["O", 0.7412, 0.5764, 0.8861], ["O", 0.4934, 0.7375, 0.8579], ["Ge", 0.2996, 0.1947, 0.6027], ["O", 0.9782, 0.9808, 0.4359], ["Ba", 0.519, 0.0023, 0.5358], ["Ba", 0.977, 0.766, 0.4276], ["O", 0.7293, 0.2323, 0.4326], ["O", 0.6921, 0.0362, 0.9592], ["O", 0.0436, 0.9687, 0.9165], ["Ge", 0.9613, 0.881, 0.9403], ["O", 0.4547, 0.499, 0.7337], ["O", 0.7037, 0.9018, 0.6722], ["O", 0.0157, 0.8291, 0.8414], ["Ba", 0.3183, 0.7043, 0.5402], ["Ge", 0.904, 0.4994, 0.807], ["Ba", 0.6483, 0.6187, 0.8206], ["O", 0.179, 0.5517, 0.5193], ["Ge", 0.3617, 0.6825, 0.87], ["O", 0.4095, 0.3839, 0.4928], ["Ba", 0.1226, 0.2486, 0.7495], ["O", 0.1667, 0.1371, 0.4998], ["O", 0.6868, 0.8343, 0.8411], ["O", 0.1677, 0.2234, 0.5859], ["O", 0.6331, 0.7444, 0.7572], ["O", 0.6238, 0.8643, 0.4993], ["O", 0.241, 0.717, 0.748], ["O", 0.8368, 0.3558, 0.9034], ["O", 0.2879, 0.0078, 0.9588], ["O", 0.386, 0.5506, 0.8859], ["O", 0.35, 0.4297, 0.9792], ["O", 0.9017, 0.0874, 0.6297], ["Ba", 0.1566, 0.9245, 0.7384], ["Ba", 0.8247, 0.8329, 0.783], ["Ba", 0.3968, 0.1062, 0.7872], ["Ba", 0.4013, 0.3088, 0.7023], ["O", 0.6318, 0.1765, 0.5026], ["O", 0.429, 0.8526, 0.687], ["Ba", 0.2082, 0.5571, 0.4588], ["Ba", 0.5595, 0.8367, 0.6337], ["O", 0.4576, 0.5148, 0.8067], ["Ge", 0.9051, 0.4187, 0.94], ["O", 0.2904, 0.7515, 0.9021], ["Ba", 0.4085, 0.7151, 0.7822], ["Ba", 0.2329, 0.3197, 0.5291], ["Ge", 0.5076, 0.4426, 0.7715], ["Ba", 0.1686, 0.439, 0.6378], ["Ba", 0.7216, 0.2354, 0.9568], ["O", 0.4964, 0.8138, 0.9595], ["Ge", 0.5503, 0.8772, 0.8458], ["Ba", 0.8996, 0.8583, 0.6869], ["O", 0.1293, 0.1304, 0.4079], ["O", 0.3097, 0.131, 0.8545], ["O", 0.9903, 0.4778, 0.6033], ["Ba", 0.225, 0.8054, 0.6327], ["O", 0.7204, 0.2244, 0.5658], ["O", 0.1211, 0.149, 0.9844], ["O", 0.0756, 0.1211, 0.8589], ["Ba", 0.53, 0.4794, 0.9312], ["Ba", 0.1867, 0.9964, 0.5536], ["O", 0.4236, 0.6756, 0.6021], ["Ba", 0.9413, 0.6708, 0.881], ["O", 0.5389, 0.946, 0.8842], ["Ba", 0.6596, 0.7855, 0.9152], ["Ba", 0.4898, 0.032, 0.9404], ["O", 0.613, 0.4938, 0.4911], ["O", 0.1592, 0.7918, 0.5723]]}, "structure_after_r2scan": {"lattice_angstrom": [[12.272, 0.0, 0.0], [0.0, 12.272, 0.0], [0.0, 0.0, 39.351]], "sites_fractional": [["Ga", 0.028, 0.0192, 0.3929], ["Ga", 0.2059, 0.2097, 0.3776], ["Ga", 0.9638, 0.4778, 0.3943], ["Ga", 0.2619, 0.7689, 0.3918], ["Ga", 0.4707, 0.9674, 0.392], ["Ga", 0.7773, 0.2618, 0.3913], ["Ga", 0.5268, 0.515, 0.391], ["Ga", 0.7157, 0.7198, 0.3915], ["Sb", 0.116, 0.3827, 0.3527], ["Sb", 0.3788, 0.1206, 0.3514], ["Sb", 0.1248, 0.8745, 0.3508], ["Sb", 0.3738, 0.6213, 0.3545], ["Sb", 0.6303, 0.3708, 0.3523], ["Sb", 0.8786, 0.1177, 0.3532], ["Sb", 0.6171, 0.8689, 0.352], ["Sb", 0.8664, 0.6197, 0.3514], ["Ga", 0.9964, 0.2473, 0.3127], ["Ga", 0.249, 0.9982, 0.3114], ["Ga", 0.9961, 0.7472, 0.3126], ["Ga", 0.2513, 0.5005, 0.313], ["Ga", 0.5018, 0.2526, 0.3123], ["Ga", 0.7472, 0.9961, 0.3135], ["Ga", 0.4947, 0.7457, 0.3126], ["Ga", 0.7465, 0.496, 0.3113], ["Sb", 0.125, 0.125, 0.2729], ["Sb", 0.375, 0.375, 0.2729], ["Sb", 0.125, 0.625, 0.2729], ["Sb", 0.375, 0.875, 0.2729], ["Sb", 0.625, 0.125, 0.2729], ["Sb", 0.875, 0.375, 0.2729], ["Sb", 0.625, 0.625, 0.2729], ["Sb", 0.875, 0.875, 0.2729], ["Ga", 0.0, 0.0, 0.2339], ["Ga", 0.25, 0.25, 0.2339], ["Ga", 0.0, 0.5, 0.2339], ["Ga", 0.25, 0.75, 0.2339], ["Ga", 0.5, 0.0, 0.2339], ["Ga", 0.75, 0.25, 0.2339], ["Ga", 0.5, 0.5, 0.2339], ["Ga", 0.75, 0.75, 0.2339], ["Sb", 0.125, 0.375, 0.1949], ["Sb", 0.375, 0.125, 0.1949], ["Sb", 0.125, 0.875, 0.1949], ["Sb", 0.375, 0.625, 0.1949], ["Sb", 0.625, 0.375, 0.1949], ["Sb", 0.875, 0.125, 0.1949], ["Sb", 0.625, 0.875, 0.1949], ["Sb", 0.875, 0.625, 0.1949], ["Ga", 0.0, 0.25, 0.1559], ["Ga", 0.25, 0.0, 0.1559], ["Ga", 0.0, 0.75, 0.1559], ["Ga", 0.25, 0.5, 0.1559], ["Ga", 0.5, 0.25, 0.1559], ["Ga", 0.75, 0.0, 0.1559], ["Ga", 0.5, 0.75, 0.1559], ["Ga", 0.75, 0.5, 0.1559], ["Sb", 0.125, 0.125, 0.1169], ["Sb", 0.375, 0.375, 0.1169], ["Sb", 0.125, 0.625, 0.1169], ["Sb", 0.375, 0.875, 0.1169], ["Sb", 0.625, 0.125, 0.1169], ["Sb", 0.875, 0.375, 0.1169], ["Sb", 0.625, 0.625, 0.1169], ["Sb", 0.875, 0.875, 0.1169], ["Ga", 0.9975, 0.9985, 0.076], ["Ga", 0.2503, 0.2491, 0.0787], ["Ga", 0.9978, 0.4995, 0.0779], ["Ga", 0.2489, 0.7582, 0.0769], ["Ga", 0.5019, 0.0011, 0.0756], ["Ga", 0.7467, 0.252, 0.076], ["Ga", 0.5029, 0.5, 0.079], ["Ga", 0.7575, 0.7484, 0.077], ["Sb", 0.1252, 0.3747, 0.041], ["Sb", 0.3731, 0.136, 0.0363], ["Sb", 0.1229, 0.8737, 0.035], ["Sb", 0.394, 0.6404, 0.0416], ["Sb", 0.6151, 0.3789, 0.0364], ["Sb", 0.8706, 0.1245, 0.0365], ["Sb", 0.6377, 0.8738, 0.0377], ["Sb", 0.8853, 0.6245, 0.0352], ["Ga", 0.0206, 0.2329, 0.0015], ["Ga", 0.2221, 0.0377, 0.9985], ["Ga", 0.0514, 0.6964, 0.9954], ["Ga", 0.2634, 0.5071, 0.0116], ["Ga", 0.4439, 0.3013, 0.9957], ["Ga", 0.7683, 0.9805, 0.9942], ["Ga", 0.5448, 0.7286, 0.9973], ["Ga", 0.7294, 0.5253, 0.0002], ["Ba", 0.3469, 0.3308, 0.8469], ["Ba", 0.665, 0.5638, 0.7157], ["O", 0.3129, 0.8843, 0.5122], ["O", 0.4479, 0.8795, 0.8131], ["O", 0.6312, 0.6175, 0.9778], ["O", 0.5342, 0.1336, 0.6719], ["O", 0.1843, 0.2411, 0.8094], ["Ba", 0.0602, 0.5782, 0.7115], ["Ba", 0.2333, 0.9608, 0.4577], ["O", 0.1951, 0.7357, 0.4319], ["Ba", 0.804, 0.9168, 0.5795], ["Ba", 0.5798, 0.8811, 0.7182], ["O", 0.3622, 0.8728, 0.4062], ["O", 0.1848, 0.3237, 0.8899], ["Ba", 0.8998, 0.2507, 0.593], ["O", 0.6439, 0.3459, 0.8933], ["Ba", 0.024, 0.3086, 0.8533], ["Ba", 0.5324, 0.3248, 0.5411], ["O", 0.7816, 0.4418, 0.9629], ["O", 0.2653, 0.0192, 0.6055], ["O", 0.8161, 0.6958, 0.5717], ["O", 0.7743, 0.307, 0.6445], ["Ba", 0.7938, 0.5284, 0.6241], ["O", 0.2736, 0.6604, 0.8335], ["Ba", 0.5856, 0.2621, 0.6236], ["O", 0.8289, 0.2717, 0.5101], ["Ba", 0.9711, 0.1421, 0.4715], ["Ba", 0.7184, 0.9619, 0.459], ["O", 0.094, 0.8821, 0.6717], ["Ba", 0.9114, 0.9555, 0.8563], ["O", 0.645, 0.428, 0.7684], ["O", 0.7967, 0.1746, 0.732], ["O", 0.4193, 0.4272, 0.6428], ["Ba", 0.4957, 0.7584, 0.45], ["Ba", 0.8736, 0.3524, 0.701], ["O", 0.8775, 0.3635, 0.4063], ["Ge", 0.7421, 0.1643, 0.5238], ["O", 0.8535, 0.8174, 0.9121], ["O", 0.7865, 0.4027, 0.8367], ["O", 0.5119, 0.2639, 0.9562], ["O", 0.2972, 0.1073, 0.7258], ["Ba", 0.0823, 0.6677, 0.7974], ["O", 0.8178, 0.0431, 0.5174], ["O", 0.9564, 0.2869, 0.9612], ["O", 0.995, 0.5079, 0.8344], ["Ge", 0.1799, 0.1103, 0.8285], ["Ba", 0.3617, 0.6131, 0.6918], ["O", 0.1898, 0.0061, 0.7978], ["Ba", 0.5258, 0.2144, 0.4441], ["O", 0.9786, 0.7631, 0.7452], ["O", 0.7888, 0.946, 0.7285], ["O", 0.2795, 0.2105, 0.6435], ["Ge", 0.7537, 0.4242, 0.8808], ["O", 0.8901, 0.9056, 0.9806], ["O", 0.7736, 0.7869, 0.428], ["Ba", 0.641, 0.6883, 0.5418], ["Ba", 0.1569, 0.1268, 0.9185], ["O", 0.9112, 0.3699, 0.7789], ["O", 0.579, 0.5896, 0.6512], ["O", 0.9944, 0.0599, 0.7265], ["Ba", 0.3611, 0.0179, 0.6696], ["Ba", 0.0654, 0.0712, 0.6551], ["O", 0.6151, 0.6213, 0.4089], ["O", 0.4043, 0.5939, 0.48], ["O", 0.5852, 0.4592, 0.5906], ["Ba", 0.7409, 0.0757, 0.671], ["O", 0.9967, 0.5397, 0.4348], ["O", 0.4842, 0.2624, 0.7779], ["O", 0.369, 0.2112, 0.5714], ["O", 0.8553, 0.5731, 0.6864], ["Ge", 0.8652, 0.0547, 0.7463], ["O", 0.4742, 0.4375, 0.4285], ["O", 0.8537, 0.0443, 0.791], ["Ba", 0.7848, 0.4125, 0.4643], ["O", 0.607, 0.8687, 0.5729], ["O", 0.8324, 0.597, 0.7938], ["Ba", 0.7266, 0.2456, 0.7885], ["Ba", 0.2215, 0.8711, 0.8568], ["Ba", 0.2812, 0.7843, 0.9601], ["O", 0.1744, 0.6091, 0.9871], ["Ba", 0.0081, 0.602, 0.5583], ["O", 0.521, 0.0096, 0.4332], ["Ge", 0.4685, 0.4691, 0.473], ["O", 0.0024, 0.5127, 0.9382], ["O", 0.1821, 0.5968, 0.6622], ["Ba", 0.2084, 0.4752, 0.9295], ["Ge", 0.495, 0.5243, 0.6198], ["O", 0.076, 0.3526, 0.6957], ["O", 0.0389, 0.7597, 0.9523], ["O", 0.7375, 0.5638, 0.8865], ["O", 0.4839, 0.7016, 0.8607], ["Ge", 0.2696, 0.1654, 0.6012], ["O", 0.9946, 0.9649, 0.4349], ["Ba", 0.5012, 0.9744, 0.5313], ["Ba", 0.9775, 0.7525, 0.4258], ["O", 0.7251, 0.2238, 0.4328], ["O", 0.6866, 0.0302, 0.9594], ["O", 0.0211, 0.9662, 0.9178], ["Ge", 0.949, 0.8711, 0.9415], ["O", 0.4472, 0.4581, 0.733], ["O", 0.6964, 0.8661, 0.6656], ["O", 0.0294, 0.7979, 0.8444], ["Ba", 0.3037, 0.6736, 0.5388], ["Ge", 0.8855, 0.4745, 0.8074], ["Ba", 0.6376, 0.5875, 0.8209], ["O", 0.1666, 0.5184, 0.5174], ["Ge", 0.3528, 0.6402, 0.8701], ["O", 0.3937, 0.3569, 0.4894], ["Ba", 0.1227, 0.2168, 0.7451], ["O", 0.1448, 0.1145, 0.4988], ["O", 0.6672, 0.8049, 0.8387], ["O", 0.1399, 0.2093, 0.586], ["O", 0.615, 0.7181, 0.7533], ["O", 0.6041, 0.8359, 0.4953], ["O", 0.2314, 0.6826, 0.7463], ["O", 0.8677, 0.3636, 0.9028], ["O", 0.2837, 0.9941, 0.958], ["O", 0.3821, 0.5103, 0.8864], ["O", 0.3511, 0.4189, 0.9817], ["O", 0.8933, 0.0545, 0.624], ["Ba", 0.1417, 0.8876, 0.7361], ["Ba", 0.8026, 0.8036, 0.7798], ["Ba", 0.3899, 0.0713, 0.7835], ["Ba", 0.3996, 0.2792, 0.6967], ["O", 0.6152, 0.1555, 0.5016], ["O", 0.4147, 0.8182, 0.6802], ["Ba", 0.2001, 0.5346, 0.456], ["Ba", 0.5491, 0.7901, 0.6295], ["O", 0.4533, 0.4784, 0.806], ["Ge", 0.9102, 0.4116, 0.9446], ["O", 0.2766, 0.7074, 0.9015], ["Ba", 0.398, 0.6775, 0.7803], ["Ba", 0.2123, 0.2972, 0.5275], ["Ge", 0.5025, 0.4038, 0.7709], ["Ba", 0.1558, 0.406, 0.6362], ["Ba", 0.7169, 0.2277, 0.9486], ["O", 0.4927, 0.798, 0.9598], ["Ge", 0.5315, 0.8416, 0.847], ["Ba", 0.889, 0.8037, 0.6854], ["O", 0.1321, 0.1242, 0.4065], ["O", 0.2969, 0.0985, 0.8544], ["O", 0.9773, 0.4487, 0.6004], ["Ba", 0.2092, 0.7737, 0.6314], ["O", 0.7008, 0.1909, 0.5662], ["O", 0.1243, 0.1426, 0.9842], ["O", 0.0652, 0.0957, 0.8549], ["Ba", 0.5298, 0.4677, 0.9338], ["Ba", 0.165, 0.9635, 0.5499], ["O", 0.4208, 0.6269, 0.5978], ["Ba", 0.9599, 0.6516, 0.8881], ["O", 0.5246, 0.9142, 0.8849], ["Ba", 0.6559, 0.7594, 0.9146], ["Ba", 0.4867, 0.0139, 0.9406], ["O", 0.5987, 0.4625, 0.4916], ["O", 0.1435, 0.7603, 0.5698]]}, "definitions": "The barrier for holes is the channel's valence edge less the insulator's, and that for electrons is the insulator's conduction edge less the channel's. By our own rule, the glass's valence edge passes over one filled level for every 20 anions, which in oxides usually puts it 0.2 to 0.7 eV under the highest, and with nitrogen can put it further. Its conduction edge passes over up to as many empty levels that are spread over fewer than ten atoms.", "run_times": ["r²SCAN and HSE06 on the channel's crystal in our DFT code (8 atoms): 64 s on 16 vCPUs (AMD EPYC).", "melt, quench and vibrations of the glass with PET-MAD, 6 runs (99 atoms): 1,692 to 2,263 s each on 4 vCPUs (AMD EPYC).", "r²SCAN relaxation of the glass in our DFT code, 6 runs (99 atoms): 200 to 810 s each on 16 vCPUs (AMD EPYC, Intel Xeon).", "levels of the glass in our DFT code, once with HSE06 and twice with dielectric-dependent PBE0, 6 runs (99 atoms): 395 to 1,035 s each on 16 vCPUs (AMD EPYC, Intel Xeon).", "melt and quench of the insulator on the channel with PET-MAD, 10 runs (243 atoms): 666 to 3,093 s each on 16 vCPUs (AMD EPYC, Intel Xeon).", "r²SCAN relaxation of the stack in our DFT code, 10 runs (243 atoms): 465 to 885 s each on 16 vCPUs (AMD EPYC, Intel Xeon)."]}